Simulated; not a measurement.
{"material": "amorphous Zr₀.₈Sr₀.₂O₁.₈ on GaN", "family": "amorphous insulators on GaN and silicon carbide", "design": {"channel": "GaN", "host": "Zr", "guest": "Sr", "share": 0.2, "nitrogen": 0}, "what": "one cell of amorphous Zr₀.₈Sr₀.₂O₁.₈", "formula": "Sr7Zr28O63", "method": "Quenched from the melt with the learned potential PET-MAD, which also gave the vibrations, and relaxed with its cell in r²SCAN (our DFT code). The gap with vibrations is from one snapshot, so its difference from the gap at rest is noisy. A gap is at Γ. It passes over one filled level for every 20 anions, and up to as many empty ones that are spread over fewer than ten atoms. The optical permittivity is from r²SCAN in VASP.", "check_against_measurements": {"summary": "Barriers for holes were compared with 18 photoemission values from three groups, mostly of simple oxides on GaN. A change of insulator within one group's values was 0.63 eV off, against 1.03 eV for predicting no change, but among the metal oxides alone it was hardly better than predicting no change. Barriers for electrons failed the same check (1.6 eV off, no better than no change), and oxynitrides, the interface's own dipole and the other properties are unchecked.", "properties": {"barrier for holes": {"bar": "missed, with an error in a change of 0.63 eV, where 0.5 was allowed and predicting no change gives 1.03", "least_change_taken_as_resolved": "0.65 eV"}}, "failed": {"barrier for electrons": "an error in a change of 1.63 eV, against a bar of 0.50 and 1.60 for predicting no change"}}, "known_limit": "Against 12 measured cases on GaN and SiC, ten of this method's conduction edges were within about 0.8 eV, as often high as low. MgO's was about 3 eV too low, and that of an oxide of Al and Ti 1.5 eV too high. So a change in the barrier for electrons between insulators was no better than predicting none.", "caveats": ["By our own rule, a cell is partly crystallised if its cations' strongest Bragg peak is over half a perfect crystal's. Glassy ones have 0.15 to 0.4 of it, and some lie between.", "The hybrid's gaps of these glasses can miss those of real films by about 2 eV either way. Silica's is 9.9 eV against a measured 8.9 (Afanas'ev and Stesmans, 2000), and MgO's barriers on GaN are 2.3 eV for holes and 0.1 for electrons, against a measured 1.2 and 2.8 (Supardan and colleagues, 2019)."], "quench_ps": 13.8, "partly_crystallised": false, "density_g_cm3": 5.083, "optical_permittivity_zz": 4.13, "gap_ev": {"r2scan": 4.149, "hse06": 5.208, "dielectric_dependent_pbe0": 5.897, "dielectric_dependent_pbe0_with_vibrations": 5.891}, "cations": {"Sr": {"anions_around": 6.714, "median_bond_angstrom": 2.559}, "Zr": {"anions_around": 6.571, "median_bond_angstrom": 2.141}}, "largest_force_left_ev_angstrom": 0.056, "structure_from_learned_potential": {"lattice_angstrom": [[11.148, 0.0, 0.0], [0.0, 11.148, 0.0], [0.0, 0.0, 11.148]], "sites_fractional": [["Sr", 0.5075, 0.9273, 0.5615], ["O", 0.5647, 0.3799, 0.51], ["O", 0.0756, 0.3361, 0.103], ["O", 0.3692, 0.7905, 0.6866], ["Zr", 0.0828, 0.1753, 0.1755], ["Zr", 0.1601, 0.4085, 0.6442], ["Zr", 0.438, 0.3123, 0.6229], ["Zr", 0.7353, 0.8435, 0.8032], ["O", 0.824, 0.7779, 0.2307], ["O", 0.9406, 0.958, 0.4527], ["O", 0.7438, 0.0857, 0.2289], ["Zr", 0.2099, 0.744, 0.6138], ["O", 0.1473, 0.8914, 0.7545], ["O", 0.1762, 0.5613, 0.0464], ["O", 0.7887, 0.2255, 0.8541], ["Zr", 0.9596, 0.2916, 0.4389], ["Zr", 0.3029, 0.42, 0.3566], ["O", 0.841, 0.1607, 0.5585], ["Sr", 0.5864, 0.5817, 0.6069], ["Zr", 0.0418, 0.9768, 0.6046], ["O", 0.8964, 0.9143, 0.724], ["O", 0.728, 0.7187, 0.6906], ["O", 0.2608, 0.1561, 0.0899], ["O", 0.6684, 0.0057, 0.7208], ["Zr", 0.6946, 0.7156, 0.3467], ["Sr", 0.9351, 0.378, 0.9189], ["O", 0.5243, 0.407, 0.9994], ["O", 0.4711, 0.1087, 0.1946], ["Zr", 0.0086, 0.9557, 0.8981], ["Sr", 0.0773, 0.8294, 0.3425], ["Sr", 0.9098, 0.6228, 0.6141], ["O", 0.6849, 0.5658, 0.2093], ["O", 0.5547, 0.7893, 0.2145], ["O", 0.8218, 0.9909, 0.9167], ["Zr", 0.864, 0.6984, 0.0841], ["Zr", 0.8087, 0.0617, 0.4008], ["O", 0.6452, 0.9577, 0.0788], ["Zr", 0.069, 0.502, 0.1818], ["O", 0.2612, 0.7378, 0.4432], ["O", 0.2781, 0.7204, 0.9083], ["Zr", 0.5921, 0.9745, 0.2555], ["O", 0.611, 0.0945, 0.4258], ["O", 0.5666, 0.2148, 0.7224], ["O", 0.8932, 0.5197, 0.0913], ["O", 0.4746, 0.641, 0.0388], ["Zr", 0.4428, 0.2457, 0.077], ["Zr", 0.1618, 0.742, 0.0452], ["O", 0.411, 0.9377, 0.0063], ["O", 0.1754, 0.5311, 0.3212], ["O", 0.3826, 0.0325, 0.755], ["O", 0.0449, 0.788, 0.5599], ["O", 0.4794, 0.4363, 0.7473], ["Zr", 0.2295, 0.1378, 0.4555], ["O", 0.7017, 0.8998, 0.3905], ["Zr", 0.584, 0.2623, 0.379], ["Zr", 0.5287, 0.0734, 0.843], ["O", 0.9949, 0.4087, 0.576], ["O", 0.1473, 0.3758, 0.8152], ["O", 0.317, 0.4484, 0.5398], ["O", 0.5503, 0.8685, 0.8474], ["O", 0.1573, 0.5869, 0.6786], ["O", 0.0118, 0.0979, 0.7711], ["O", 0.7427, 0.4599, 0.8093], ["O", 0.8145, 0.2874, 0.0895], ["O", 0.2686, 0.2414, 0.6356], ["Zr", 0.7724, 0.1113, 0.0489], ["O", 0.3937, 0.2395, 0.4283], ["Zr", 0.554, 0.8047, 0.0231], ["Sr", 0.2133, 0.1731, 0.8479], ["O", 0.1833, 0.0478, 0.2858], ["Zr", 0.5155, 0.5113, 0.1542], ["O", 0.7616, 0.6089, 0.4615], ["Zr", 0.3163, 0.9944, 0.1636], ["O", 0.1761, 0.9341, 0.9836], ["O", 0.9544, 0.1576, 0.3079], ["O", 0.5303, 0.7351, 0.4506], ["Zr", 0.394, 0.7465, 0.3289], ["O", 0.3678, 0.38, 0.1802], ["O", 0.9867, 0.0867, 0.0463], ["Zr", 0.317, 0.8794, 0.839], ["O", 0.7243, 0.7459, 0.9676], ["O", 0.5988, 0.3418, 0.2167], ["O", 0.2126, 0.9743, 0.5321], ["O", 0.9846, 0.7813, 0.9644], ["O", 0.6091, 0.1757, 0.9852], ["O", 0.7706, 0.2936, 0.3773], ["O", 0.4145, 0.936, 0.327], ["Sr", 0.3268, 0.5129, 0.8989], ["O", 0.4261, 0.564, 0.3049], ["O", 0.035, 0.6911, 0.1758], ["Zr", 0.7868, 0.4024, 0.2191], ["O", 0.0695, 0.1601, 0.5309], ["O", 0.1585, 0.2897, 0.3587], ["Zr", 0.8231, 0.107, 0.7311], ["O", 0.945, 0.4266, 0.3097], ["O", 0.2649, 0.8089, 0.1863], ["Zr", 0.6224, 0.3487, 0.8512], ["O", 0.409, 0.2173, 0.9045]]}, "structure_after_r2scan": {"lattice_angstrom": [[11.083, -0.523, -0.129], [-0.523, 11.442, 0.539], [-0.129, 0.539, 10.807]], "sites_fractional": [["Sr", 0.5388, 0.8947, 0.5618], ["O", 0.584, 0.3379, 0.5299], ["O", 0.0971, 0.3578, 0.1152], ["O", 0.3549, 0.7991, 0.6599], ["Zr", 0.105, 0.1948, 0.1859], ["Zr", 0.1892, 0.397, 0.639], ["Zr", 0.4601, 0.2672, 0.6607], ["Zr", 0.7038, 0.8415, 0.8211], ["O", 0.8333, 0.7773, 0.2408], ["O", 0.9188, 0.9355, 0.4742], ["O", 0.7457, 0.0597, 0.2083], ["Zr", 0.2053, 0.7349, 0.5802], ["O", 0.1343, 0.931, 0.8288], ["O", 0.1351, 0.5874, 0.0032], ["O", 0.8277, 0.2506, 0.8603], ["Zr", 0.9691, 0.2717, 0.4426], ["Zr", 0.3329, 0.4035, 0.3476], ["O", 0.8416, 0.1408, 0.5548], ["Sr", 0.549, 0.5555, 0.5813], ["Zr", 0.0179, 0.9623, 0.6336], ["O", 0.8775, 0.8871, 0.751], ["O", 0.6588, 0.7418, 0.6914], ["O", 0.2636, 0.1695, 0.0889], ["O", 0.6636, 0.006, 0.7351], ["Zr", 0.6773, 0.7106, 0.3347], ["Sr", 0.9754, 0.4131, 0.9175], ["O", 0.5658, 0.4097, 0.998], ["O", 0.4699, 0.1078, 0.1878], ["Zr", 0.9835, 0.9726, 0.9308], ["Sr", 0.0384, 0.853, 0.3157], ["Sr", 0.8499, 0.6612, 0.6568], ["O", 0.7073, 0.5714, 0.2029], ["O", 0.5374, 0.7716, 0.2027], ["O", 0.8042, 0.0117, 0.9292], ["Zr", 0.8498, 0.6915, 0.0938], ["Zr", 0.8044, 0.0462, 0.3941], ["O", 0.5712, 0.9544, 0.0494], ["Zr", 0.0834, 0.5203, 0.1837], ["O", 0.2198, 0.7482, 0.4004], ["O", 0.2905, 0.7631, 0.9002], ["Zr", 0.5751, 0.9624, 0.2369], ["O", 0.6157, 0.0721, 0.4161], ["O", 0.6229, 0.2127, 0.747], ["O", 0.904, 0.5274, 0.0941], ["O", 0.4534, 0.6254, 0.024], ["Zr", 0.4577, 0.2518, 0.0677], ["Zr", 0.1466, 0.7671, 0.0175], ["O", 0.3596, 0.9838, 0.9574], ["O", 0.2388, 0.5446, 0.2879], ["O", 0.4215, 0.0656, 0.7117], ["O", 0.0439, 0.7795, 0.6143], ["O", 0.5082, 0.4084, 0.75], ["Zr", 0.2354, 0.1254, 0.479], ["O", 0.6867, 0.8827, 0.3782], ["Zr", 0.5914, 0.243, 0.3904], ["Zr", 0.5344, 0.0641, 0.8761], ["O", 0.0219, 0.3704, 0.5784], ["O", 0.1748, 0.3711, 0.8197], ["O", 0.347, 0.4338, 0.528], ["O", 0.5099, 0.8706, 0.843], ["O", 0.2067, 0.5731, 0.6619], ["O", 0.99, 0.0911, 0.7717], ["O", 0.7832, 0.4849, 0.8038], ["O", 0.8259, 0.3129, 0.0893], ["O", 0.2689, 0.2323, 0.6437], ["Zr", 0.8034, 0.1476, 0.0478], ["O", 0.3992, 0.226, 0.4246], ["Zr", 0.4548, 0.8031, 0.0157], ["Sr", 0.208, 0.1668, 0.8652], ["O", 0.1958, 0.0518, 0.3052], ["Zr", 0.5339, 0.512, 0.139], ["O", 0.7361, 0.6171, 0.4744], ["Zr", 0.2979, 0.9962, 0.1628], ["O", 0.1237, 0.9375, 0.0853], ["O", 0.958, 0.1468, 0.3026], ["O", 0.4943, 0.7211, 0.4452], ["Zr", 0.3723, 0.7116, 0.3111], ["O", 0.3854, 0.3801, 0.1625], ["O", 0.9942, 0.1246, 0.0411], ["Zr", 0.3108, 0.9169, 0.7743], ["O", 0.7113, 0.7385, 0.9818], ["O", 0.6075, 0.3454, 0.2299], ["O", 0.2106, 0.966, 0.5899], ["O", 0.9639, 0.7921, 0.969], ["O", 0.6273, 0.1866, 0.9942], ["O", 0.784, 0.274, 0.3712], ["O", 0.4027, 0.9121, 0.3045], ["Sr", 0.3041, 0.5479, 0.8798], ["O", 0.4725, 0.5443, 0.31], ["O", 0.0517, 0.6956, 0.1803], ["Zr", 0.7981, 0.4087, 0.2226], ["O", 0.0676, 0.1304, 0.5304], ["O", 0.1702, 0.2842, 0.3609], ["Zr", 0.8058, 0.1274, 0.7391], ["O", 0.9645, 0.427, 0.3158], ["O", 0.3026, 0.7988, 0.1358], ["Zr", 0.6632, 0.3571, 0.8558], ["O", 0.4251, 0.2148, 0.8893]]}, "run_times": ["r²SCAN and HSE06 on the channel's crystal in our DFT code (4 atoms): 11 s on 16 vCPUs (Intel Xeon).", "melt, quench and vibrations of the glass with PET-MAD, 6 runs (98 atoms): 1,783 to 4,442 s each on 4 vCPUs (AMD EPYC).", "r²SCAN relaxation of the glass in our DFT code, 6 runs (98 atoms): 86 to 854 s each on 16 vCPUs (AMD EPYC).", "levels of the glass in our DFT code, once with HSE06 and twice with dielectric-dependent PBE0, 6 runs (98 atoms): 192 to 297 s each on 16 vCPUs (AMD EPYC, Intel Xeon).", "melt and quench of the insulator on the channel with PET-MAD, 10 runs (275 atoms): 1,484 to 3,300 s each on 16 vCPUs (AMD EPYC).", "r²SCAN relaxation of the stack in our DFT code, 10 runs (365 atoms): 308 to 702 s each on 16 vCPUs (AMD EPYC, Intel Xeon)."]}